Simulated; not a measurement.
{"formula": "Ca3SiN3F", "space_group": "C2/c", "property": "surface energy and band edges", "of": {"face": "(0 2 1)", "termination": "half a plane of Ca2N2, with Ca at 0.74 Å beneath it as cut"}, "method": {"name": "r²SCAN on a slab, with HSE06 for the band edges that are marked so", "program": "dft", "known_error": "In our tests on ten faces, ionisation energies were on average 0.4 eV off in HSE06 and 0.8 in r²SCAN, and up to 1.1 and 1.7 too low (MgO), and seven faces' affinities 0.3 and 0.4 eV off on average, and up to 0.9 and 1.2; the surface energy is untested."}, "notes": ["The band edges are the crystal's own, and leave out the face's states in the gap.", "The cut leaves half of one plane on each side, and a face that ends in a whole plane can have very different values.", "The cut breaks 15.8 Ca–N (2.32 to 2.74 Å) and 4.5 Ca–F (2.33 to 2.65 Å) bonds per nm², for the two new faces together.", "The slab is bare and stoichiometric. A learned potential (PET-OMat) chose its cut and starting positions, from which r²SCAN relaxed it, with its middle held. A reconstruction may have been missed.", "The remaining notes are on the crystal's structure and ground state.", "The gap in r²SCAN is typically 20 to 30% too narrow, by our tests."], "caution": "Some of these results are doubtful; see the notes after them.", "structure": {"cell": {"a": 5.193, "b": 10.361, "c": 16.271, "beta": 91.38}, "sites": [["Ca", "8f", 0.2343, 0.0131, 0.312], ["Ca", "8f", 0.2355, 0.311, 0.8725], ["Ca", "8f", 0.2433, 0.3954, 0.4757], ["Si", "8f", 0.2357, 0.305, 0.3107], ["N", "4e", 0, 0.23, 0.25], ["N", "4e", 0, 0.7963, 0.25], ["N", "8f", 0.1957, 0.4681, 0.3362], ["N", "8f", 0.2374, 0.293, 0.6023], ["F", "8f", 0.2342, 0.1055, 0.9735]], "relaxed_in": "r²SCAN", "starting_structure": "a guess, made by putting other elements into another crystal's structure, and relaxing or resizing it with learned potentials", "slab": {"atoms": 160, "thickness_A": 24.7, "surface_cell": {"a": 5.19, "b": 17.21, "gamma": 97.4}}}, "values": {"surface_energy_J_per_m2": 1.12, "ionisation_energy_eV": 3.03, "electron_affinity_eV": 0.06, "ionisation_energy_hse06_eV": 3.45, "electron_affinity_hse06_eV": -0.19, "gap_at_face_eV": 1.5, "filled_surface_states_above_valence_top_eV": 0.2, "empty_surface_states_below_conduction_bottom_eV": 1.28, "tensile_surface_stress_averaged_over_directions_N_per_m": 0.5, "outer_atoms_move_out_from_slab_middle_A": {"N": -0.01, "Ca": -0.01}}, "ground_state": {"method": "r²SCAN", "program": "dft", "energy_above_hull_meV_per_atom": 0, "magnetic_order": "none"}, "notes_on_the_results": {"notes": ["The lowest of the face's empty states lies only 1.33 eV under the vacuum level, and so may reach well outside the face."]}, "run_times": {"this_property": ["The learned potential PET-OMat, first guess at the structure, which DFT may not use (32 atoms): 13 s on 4 vCPUs (Intel Xeon).", "The learned potential PET-OMat, screening and relaxations of candidate slabs, 3 runs (at most 128 atoms): from 79 s (1 face) to 11 min (14 faces) on 16 vCPUs, summing to 14 min.", "r²SCAN relaxation in a fixed cell, 6 runs (cell with vacuum): from 20 s (64 atoms, 4 k-points, 6 steps) to 2.9 min (160 atoms, 4 k-points, 6 steps) on 16 vCPUs, summing to 6.8 min.", "r²SCAN single point, 12 runs: from 9 s (32 atoms, 40 k-points) to 3.1 min (160 atoms, 8 k-points, cell with vacuum) on 16 vCPUs, summing to 9.6 min.", "r²SCAN single point with band energies, 3 runs (cell with vacuum): from 2.5 min (64 atoms, 30 k-points, bands at 38 k-points) to 6.2 min (160 atoms, 8 k-points, bands at 22 k-points) on 16 vCPUs (Intel Xeon), summing to 12 min.", "r²SCAN single point with band energies, 2 runs (32 atoms, bands at 1 k-point): 35 s (20 k-points) and 43 s (30 k-points) on 4 vCPUs (Intel Xeon).", "HSE06 single point with band energies (32 atoms, 30 k-points, bands at 2 k-points): 70 s on 16 vCPUs (Intel Xeon).", "HSE06 single point, 3 runs (cell with vacuum): from 76 s (32 atoms, 12 k-points) to 2.4 min (96 atoms, 3 k-points) on 16 vCPUs (Intel Xeon), summing to 5.6 min.", "Together these used 13 vCPU-hours.", "These runs were for 3 cuts of its faces together."]}}